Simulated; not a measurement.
{"formula": "Cs2ReO3Cl3", "space_group": "Pnma", "property": "surface energy and band edges", "of": {"face": "(1 0 1)", "termination": "2 Cl, with CsCl at 0.46 Å beneath it as cut"}, "method": {"name": "r²SCAN+rVV10 on a slab, with HSE06 for the band edges that are marked so", "program": "dft", "known_error": "In our tests on ten faces, ionisation energies were on average 0.4 eV off in HSE06 and 0.8 in r²SCAN, and up to 1.1 and 1.7 too low (MgO), and seven faces' affinities 0.3 and 0.4 eV off on average, and up to 0.9 and 1.2; the surface energy is untested."}, "notes": ["The band edges are the crystal's own, and leave out the face's states in the gap.", "The cut parts a slightly buckled plane of atoms, and a face that ends in the whole plane can have very different values.", "The cut breaks 16.0 Cs–Cl (3.43 to 3.99 Å) and 1.8 Cs–O (3.06 Å) bonds per nm², for the two new faces together.", "The slab is bare and stoichiometric. A learned potential (PET-OMat) chose its cut and starting positions, from which r²SCAN+rVV10 relaxed it, with its middle held. A reconstruction may have been missed.", "The values leave out spin–orbit coupling.", "The remaining notes are on the crystal's structure and ground state.", "The gap in r²SCAN+rVV10 is typically 20 to 30% too narrow, by our tests."], "caution": "Some of these results are doubtful; see the notes after them.", "structure": {"cell": {"a": 10.477, "b": 6.896, "c": 12.474}, "sites": [["Cs", "4c", 0.0365, 0.25, 0.1783], ["Cs", "4c", 0.3406, 0.25, 0.9086], ["Re", "4c", 0.3136, 0.25, 0.5658], ["O", "4c", 0.4174, 0.25, 0.6723], ["O", "8d", 0.1356, 0.5541, 0.9915], ["Cl", "4c", 0.118, 0.25, 0.4447], ["Cl", "8d", 0.1767, 0.0164, 0.6691]], "relaxed_in": "r²SCAN+rVV10", "starting_structure": "a calculated one from the Materials Project", "slab": {"atoms": 108, "thickness_A": 24.1, "surface_cell": {"a": 6.9, "b": 16.29, "gamma": 90.0}}}, "values": {"surface_energy_J_per_m2": 0.27, "ionisation_energy_eV": 6.91, "electron_affinity_eV": 4.25, "ionisation_energy_hse06_eV": 7.5, "electron_affinity_hse06_eV": 3.91, "gap_at_face_eV": 1.85, "filled_surface_states_above_valence_top_eV": 0.63, "empty_surface_states_below_conduction_bottom_eV": 0.17, "tensile_surface_stress_averaged_over_directions_N_per_m": 0.0, "outer_atoms_move_out_from_slab_middle_A": {"Cl": -0.06}}, "ground_state": {"method": "r²SCAN+rVV10", "program": "dft", "energy_above_hull_meV_per_atom": 0, "magnetic_order": "none"}, "notes_on_the_results": {"notes": ["Another cut of this face, which the learned potential puts about as low or lower, wasn't calculated to the end or failed a check."]}, "run_times": {"this_property": ["The learned potential PET-OMat, first guess at the structure, which DFT may not use (36 atoms): 15 s on 4 vCPUs (AMD EPYC).", "The learned potential PET-OMat, screening and relaxations of candidate slabs, 4 runs: from 1.9 min (at most 128 atoms, 1 face) to 14 min (at most 128 atoms, 13 faces) on 16 vCPUs, summing to 23 min.", "r²SCAN+rVV10 relaxation in a fixed cell, 7 runs (cell with vacuum): from 26 s (36 atoms, 6 k-points, 7 steps) to 66 s (72 atoms, 6 k-points, 7 steps) on 16 vCPUs (AMD EPYC), summing to 5.2 min.", "r²SCAN+rVV10 single point, 10 runs: from 8 s (36 atoms, 18 k-points) to 45 s (72 atoms, 2 k-points, cell with vacuum) on 16 vCPUs, summing to 4.2 min.", "r²SCAN+rVV10 single point, 3 runs (36 atoms): from 20 s (12 k-points) to 26 s (4 k-points, cell with vacuum) on 4 vCPUs (AMD EPYC), summing to 66 s.", "r²SCAN+rVV10 single point with band energies, 5 runs: from 9 s (36 atoms, 18 k-points, bands at 1 k-point) to 1.8 min (108 atoms, 6 k-points, bands at 14 k-points, cell with vacuum) on 16 vCPUs, summing to 4.9 min.", "HSE06 single point with band energies (36 atoms, 12 k-points, bands at 4 k-points): 39 s on 32 vCPUs (Intel Xeon).", "HSE06 single point, 3 runs (cell with vacuum): from 28 s (36 atoms, 2 k-points) to 86 s (36 atoms, 4 k-points) on 16 vCPUs, summing to 3.0 min.", "Together these used 11 vCPU-hours.", "These runs were for 4 cuts of its faces together."]}}